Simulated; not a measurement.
{"formula": "ThGeTe", "space_group": "I4/mmm", "property": "Seebeck coefficient against doping and temperature", "of": {"carriers": "electrons"}, "method": {"name": "Boltzmann equation at a constant relaxation time, on r²SCAN's bands with spin–orbit coupling and without rVV10", "program": "The DFT code and BoltzTraP2 26.3.1", "known_error": "In our tests on six undoped semimetals at 300 K, it had the wrong sign in four, and missed the measured coefficients by 9 to 177 μV/K. In later tests with the DFT code on ScAs and WSi₂, whose bands overlap by over 1 eV, it had the right signs, and missed their small coefficients by up to 7 μV/K. Our only test on a doped crystal whose bands overlap by over 0.1 eV in r²SCAN was Cu₃SbSe₄, which is really a semiconductor, and there it missed measured coefficients by up to 340 μV/K."}, "notes": ["BoltzTraP2 interpolated the bands from 663 k-points that symmetry leaves distinct, and misses further points near the edges by about 9 meV.", "Each mass is that of one parabolic band with as many electrons and the same conductivity or Seebeck coefficient. Those are of the electrons alone, and count the undoped crystal's own among them.", "The values without an axis are for grains of all orientations side by side.", "While one sign of carrier conducts, the coefficient depends on how the relaxation time changes with energy, and not on its length. The second set of values has scattering in proportion to the density of states, which in doped crystals missed measurements by more, nearly always falling short, and sometimes had the wrong sign. Among undoped semimetals it had the measured sign in CoSi, NbP, NbAs, TaAs and ScAs, but on r²SCAN's bands not in Fe₂VAl.", "Doping only moves the Fermi level in the static crystal's bands, which is crude at 10²¹ per cm³. Phonon drag and polarons are left out, and whether the crystal can be so doped or so heated isn't calculated.", "The remaining notes are on the crystal's structure and ground state.", "A real form can lie above another if it is made at high pressure or temperature. DFT can also misrank two forms, as r²SCAN puts rutile above anatase, and hcp Co above bcc."], "caution": "Some of these results are doubtful; see the notes after them.", "structure": {"cell": {"a": 4.217, "c": 18.27}, "sites": [["Th", "4e", 0, 0, 0.1227], ["Ge", "4c", 0, 0.5, 0], ["Te", "4e", 0, 0, 0.3111]], "relaxed_in": "r²SCAN+rVV10", "starting_structure": "a calculated one from the Materials Project"}, "values": {"net_doping_per_cm3": [1e+18, 1e+19, 1e+20, 1e+21], "seebeck_coefficient_microvolt_per_K": {"300 K": [-19, -20, -28, -36], "600 K": [-19, -20, -27, -44], "900 K": [-12, -13, -18, -38]}, "seebeck_coefficient_with_scattering_by_density_of_states_microvolt_per_K": {"300 K": [-8, -9, -19, -27], "600 K": [0, -1, -8, -35], "900 K": [-1, -2, -5, -29]}, "seebeck_coefficient_by_axis_microvolt_per_K": {"a": {"300 K": [-25, -26, -35, -38], "600 K": [-26, -27, -34, -49], "900 K": [-19, -20, -25, -43]}, "c": {"300 K": [20, 20, 19, 10], "600 K": [35, 35, 35, 29], "900 K": [49, 49, 49, 49]}}, "conductivity_over_relaxation_time_1e18_per_ohm_m_s": {"300 K": [140, 140, 150, 280], "600 K": [180, 180, 180, 260], "900 K": [210, 210, 210, 260]}, "conductivity_over_relaxation_time_by_axis_1e18_per_ohm_m_s": {"a": {"300 K": [180, 180, 190, 390], "600 K": [240, 240, 240, 370], "900 K": [290, 290, 290, 370]}, "c": {"300 K": [57, 57, 56, 47], "600 K": [60, 60, 59, 47], "900 K": [63, 63, 61, 49]}}, "undoped_seebeck_coefficient_microvolt_per_K": {"300 K": -19, "600 K": -19, "900 K": -12}, "undoped_seebeck_coefficient_with_scattering_by_density_of_states_microvolt_per_K": {"300 K": -8, "600 K": 0, "900 K": -1}, "undoped_seebeck_coefficient_by_axis_microvolt_per_K": {"a": {"300 K": -25, "600 K": -26, "900 K": -19}, "c": {"300 K": 20, "600 K": 35, "900 K": 49}}, "undoped_conductivity_over_relaxation_time_1e18_per_ohm_m_s": {"300 K": 140, "600 K": 180, "900 K": 210}, "undoped_conductivity_over_relaxation_time_by_axis_1e18_per_ohm_m_s": {"a": {"300 K": 180, "600 K": 240, "900 K": 290}, "c": {"300 K": 57, "600 K": 60, "900 K": 63}}, "undoped_carriers_of_each_sign_per_cm3": {"300 K": 3.7e+20, "600 K": 4.6e+20, "900 K": 5.7e+20}, "fermi_level_above_the_conduction_band_bottom_eV": {"300 K": [0.23, 0.23, 0.24, 0.34], "600 K": [0.22, 0.22, 0.23, 0.34], "900 K": [0.22, 0.22, 0.23, 0.34]}, "conductivity_mass_in_electron_masses": {"300 K": [0.13, 0.13, 0.12, 0.13], "600 K": [0.13, 0.13, 0.13, 0.14], "900 K": [0.14, 0.14, 0.14, 0.16]}, "seebeck_mass_in_electron_masses": {"300 K": [2.0, 2.0, 2.0, 1.5], "600 K": [1.7, 1.7, 1.7, 1.3], "900 K": [1.4, 1.4, 1.4, 1.1]}, "highest_power_factor_over_relaxation_time_1e10_W_per_m_K2_s": {"300 K": 44, "600 K": 55, "900 K": 37}, "doping_at_that_power_factor_per_cm3": {"300 K": 7e+20, "600 K": 8e+20, "900 K": 1e+21}, "seebeck_coefficient_at_that_power_factor_microvolt_per_K": {"300 K": -44, "600 K": -47, "900 K": -38}, "overlap_of_these_bands_eV": 0.56}, "ground_state": {"method": "r²SCAN+rVV10", "program": "dft", "energy_above_hull_meV_per_atom": 9, "magnetic_order": "none"}, "notes_on_the_results": {"notes": ["The undoped crystal's own electrons and holes change the coefficient by 10 μV/K or more up to 10²¹ per cm³ at 300 K, up to 10²¹ at 600 K and up to 10²¹ at 900 K, and the second set's often at heavier doping and lower temperature too. Those values hang on the overlap, and on giving electrons and holes the same relaxation time. r²SCAN can close a real gap. HSE06 gives these bands no gap.", "The bands have an overlap of 0.56 eV, against an overlap of 0.55 eV without spin–orbit coupling. A narrow gap or an overlap can change much with the method, and these results with it. r²SCAN puts empty f bands too low and filled ones too high, so these results would be unreliable if the narrow f bands of Th lay near a band edge, which this calculation doesn't tell.", "Within 0.3 eV of their bottom, the conduction bands have minima at the zone-boundary point k = (0, 0, 1) (one valley), at a point near k = (0.5, 0.06, 0.5) (8 valleys, 0.15 eV higher) and at a point near k = (0.44, 0.08, 0.56) (16 valleys, 0.16 eV higher). Here k is in the reciprocal axes of the conventional cell. Valleys with a barrier of under 15 meV between them count as one.", "If the real crystal has a gap, even HSE06 may leave it too narrow or closed, since the structure was relaxed without one, which can move the bonds that set it.", "The undoped values hang on the overlap, and the coefficient above all on the assumption that electrons and holes have the same relaxation time.", "The highest power factor is sought among the dopings of 10¹⁷ to 10²¹ per cm³ that give the coefficient the carriers' own sign, and leave the Fermi level within 0.5 eV of the overlap. At 900 K it is still rising at one of those limits. At 300, 600 and 900 K its coefficient is under 100 μV/K in size, so the carriers' own conduction of heat would leave a poor thermoelectric.", "The remaining notes are on the crystal's structure and ground state.", "The crystal lies 9 meV per atom above another structure of this formula, one from our own calculations in space group Imm2."]}, "run_times": {"this_property": ["r²SCAN single point, 2 runs (6 atoms): 7 s (64 k-points) and 23 s (576 k-points) on 4 vCPUs (Intel Xeon).", "r²SCAN single point with band energies, 3 runs (6 atoms, 400 k-points): from 17 s (bands at 10 k-points) to 33 s (bands at 157 k-points) on 4 vCPUs (Intel Xeon), summing to 68 s.", "r²SCAN single point with band energies (6 atoms, 400 k-points, bands at 388 k-points): 12 s on 16 vCPUs (AMD EPYC).", "r²SCAN+SOC single point with band energies, 4 runs (6 atoms, 400 k-points): from 16 s (bands at 30 k-points) to 38 s (bands at 257 k-points) on 16 vCPUs (AMD EPYC), summing to 1.8 min.", "BoltzTraP2, band interpolation and Boltzmann transport (6 atoms, 8 bands, 663 irreducible k-points): 16 s on 4 vCPUs (Intel Xeon).", "BoltzTraP2, band interpolation and search for valleys (6 atoms, 8 bands, 663 irreducible k-points): 13 s on 4 vCPUs (Intel Xeon).", "Together these used 40 vCPU-minutes."]}}